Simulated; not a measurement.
{"formula": "AlC3NH8Cl2", "space_group": "P-1", "property": "band gap under pressure", "method": {"name": "r²SCAN+rVV10, from cells of slightly less and more volume with the shape and atoms relaxed, at 0 K", "program": "dft", "known_error": "In our tests of r²SCAN on nine mostly stiff crystals without moments, the gap's dE/d ln V was on average 1.0 eV from the measured one and its dE/dP 7 meV per GPa, though a soft crystal's error per GPa can be many times that."}, "notes": ["Its molecules, chains or layers are only weakly bound to one another, so the modulus, and any slope per GPa, is rough.", "The remaining notes are on the crystal's structure and ground state.", "In a crystal of molecules, the gap in r²SCAN+rVV10 was typically 35 to 45% narrower than by G₀W₀ in our tests."], "caution": "Some of these results are doubtful; see the notes after them.", "structure": {"cell": {"a": 6.694, "b": 7.254, "c": 8.063, "alpha": 91.13, "beta": 112.58, "gamma": 110.58}, "sites": [["N", "2i", 0.1292, 0.143, 0.1555], ["H", "2i", 0.1501, 0.9028, 0.7635], ["H", "2i", 0.0615, 0.3461, 0.2993], ["H", "2i", 0.1266, 0.1569, 0.42], ["H", "2i", 0.2758, 0.629, 0.5711], ["H", "2i", 0.3851, 0.4351, 0.2052], ["H", "2i", 0.4403, 0.2464, 0.114], ["H", "2i", 0.4625, 0.8754, 0.5836], ["H", "2i", 0.4944, 0.6705, 0.4897], ["Al", "2i", 0.066, 0.863, 0.0967], ["C", "2i", 0.0369, 0.1884, 0.2859], ["C", "2i", 0.3806, 0.2834, 0.2137], ["C", "2i", 0.4559, 0.7239, 0.5966], ["Cl", "2i", 0.1198, 0.3152, 0.7639], ["Cl", "2i", 0.3631, 0.8033, 0.1214]], "relaxed_in": "r²SCAN+rVV10", "starting_structure": "a calculated one from the Materials Project"}, "values": {"gap_slope_with_pressure_meV_per_GPa": 88.4, "gap_slope_with_log_volume_eV": -0.98, "least_direct_gap_slope_with_log_volume_eV": -0.57, "hydrostatic_bulk_modulus_GPa": 11.1}, "ground_state": {"method": "r²SCAN+rVV10", "program": "dft", "energy_above_hull_meV_per_atom": 99, "band_gap_eV": 6.04, "magnetic_order": "none"}, "notes_on_the_results": {"notes": ["With 2% less and more volume (steps of 0.02 in ln V), and the shape and atoms relaxed, the pressure changes by +0.24 and −0.20 GPa, which is a bulk modulus of 11.1 GPa. Each 1% of volume changes a by 0.38%, b by 0.34% and c by 0.36%, and the angles too.", "The r²SCAN+rVV10 gap changes by +20 meV when squeezed and by −19 meV when stretched, so dE/d ln V is −0.98 eV and dE/dP is 88.4 meV per GPa.", "The least direct gap changes by +11 meV when squeezed and by −12 meV when stretched, so its dE/d ln V is −0.57 eV and its dE/dP is 51.6 meV per GPa.", "A slope of under 1 eV in the volume is within the method's error, so even its sign is unsure."]}, "run_times": {"this_property": ["r²SCAN+rVV10 relaxation in a fixed cell, 11 runs (30 atoms, 120 k-points): from 16 s (2 steps) to 78 s (7 steps) on 16 vCPUs (Intel Xeon), summing to 8.3 min.", "r²SCAN+rVV10 single point with band energies, 3 runs (30 atoms, 36 k-points): from 11 s to 22 s (both of those: bands at 82 k-points) on 16 vCPUs (Intel Xeon), summing to 45 s.", "Together these used 2.4 vCPU-hours."]}}